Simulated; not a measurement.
{"series": "A molecule breaks one of its bonds on a bare surface (the surface: bare Pd(111))", "what_changes": "the etchant", "about": "These values are gathered from the members' own records, and the series may have further members that aren't given here. A pair of members is compared in the methods that have both. The methods disagree on it if two put it in opposite orders, each by more than any stated margin, and it's otherwise too close to tell if one is within that margin. Signs are counted likewise. A percentage is null where the mean size is within the margin. Agreement between methods doesn't show that they're right.", "quantities": [{"quantity": "the barrier from the lowest earlier minimum on the surface to the saddle, in eV", "methods_and_checks": ["Plane-wave PAW DFT on slabs in the DFT code, with no zero-point terms. A learned potential proposed the structures, r²SCAN+rVV10 converged them, and any other method is a single point on those. This sort of step hasn't been checked against measurements. Where 17 saddles from the same search were set against experiments, mostly for small molecules on silicon and metals, r²SCAN+rVV10's energy from the gas was off by 0.38 eV on average (70% of their mean size), and too low in 16. In a related check of 14 measured bonds of H, O, Cl and I atoms to metals, r²SCAN+rVV10 overbound by a mean 12% (28% in the four with a halogen), where RPBE erred by 5%. The methods' agreement is therefore also counted without them."], "members": [{"member": "CCl₄", "note": "Its own record lists a doubt. Its path leads to CCl₃ (on 2 Pd) + Cl (on 3 Pd), in a form 1.57 eV above the lowest product found in r²SCAN+rVV10. The barrier to that one wasn't calculated.", "r²SCAN+rVV10": 0.12, "rev-vdW-DF2": 0.1, "RPBE": 0.08}, {"member": "CF₄", "note": "Its own record lists a doubt.", "r²SCAN+rVV10": 2.24, "rev-vdW-DF2": 2.29, "RPBE": 2.46}, {"member": "CHF₃", "note": "Its own record lists a doubt.", "r²SCAN+rVV10": 1.91, "rev-vdW-DF2": 1.96, "RPBE": 2.37}, {"member": "CH₃Cl", "note": "Its own record lists a doubt.", "r²SCAN+rVV10": 0.8, "rev-vdW-DF2": 0.9, "RPBE": 1.04}, {"member": "CH₃F", "note": "Its own record lists a doubt.", "r²SCAN+rVV10": 1.6, "rev-vdW-DF2": 1.61, "RPBE": 1.89}, {"member": "ClF₃", "note": "A path with no barrier was found."}, {"member": "Cl₂", "note": "A path with no barrier was found."}, {"member": "HBr", "note": "A path with no barrier was found."}, {"member": "HCl", "note": "A path with no barrier was found."}, {"member": "HF", "note": "Its own record lists a doubt.", "r²SCAN+rVV10": 0.82, "rev-vdW-DF2": 0.83, "RPBE": 1.03}, {"member": "NF₃", "note": "Its own record lists a doubt.", "r²SCAN+rVV10": 0.17, "rev-vdW-DF2": 0.12, "RPBE": 0.24}, {"member": "SF₆", "note": "Its own record lists a doubt.", "r²SCAN+rVV10": 0.76, "rev-vdW-DF2": 0.55, "RPBE": 0.8}, {"member": "XeF₂", "note": "A path with no barrier was found."}], "agreement": {"margin": 0.03, "rev-vdW-DF2 against r²SCAN+rVV10": {"on_each_member's_sign": {"agree": 8, "disagree": 0}, "on_each_pair's_order": {"agree": 26, "disagree": 0, "too_close_to_tell": 2}, "mean_difference": -0.0075, "mean_absolute_difference_as_percent_of_the_mean_size": 5.9, "mean_absolute_difference_in_changes_between_members_as_percent_of_their_mean_size": 11.0}, "RPBE against r²SCAN+rVV10": {"on_each_member's_sign": {"agree": 8, "disagree": 0}, "on_each_pair's_order": {"agree": 27, "disagree": 0, "too_close_to_tell": 1}, "mean_difference": 0.186, "mean_absolute_difference_as_percent_of_the_mean_size": 18.6, "mean_absolute_difference_in_changes_between_members_as_percent_of_their_mean_size": 20.2}}}, {"quantity": "the largest rise on the whole way from the reactants to the products, any desorption included, in eV", "methods_and_checks": ["Plane-wave PAW DFT on slabs in the DFT code, with no zero-point terms. A learned potential proposed the structures, r²SCAN+rVV10 converged them, and any other method is a single point on those. This sort of step hasn't been checked against measurements. Where 17 saddles from the same search were set against experiments, mostly for small molecules on silicon and metals, r²SCAN+rVV10's energy from the gas was off by 0.38 eV on average (70% of their mean size), and too low in 16. In a related check of 14 measured bonds of H, O, Cl and I atoms to metals, r²SCAN+rVV10 overbound by a mean 12% (28% in the four with a halogen), where RPBE erred by 5%. The methods' agreement is therefore also counted without them."], "members": [{"member": "CCl₄", "note": "Its own record lists a doubt. Its path leads to CCl₃ (on 2 Pd) + Cl (on 3 Pd), in a form 1.57 eV above the lowest product found in r²SCAN+rVV10. The barrier to that one wasn't calculated.", "r²SCAN+rVV10": 0.12, "rev-vdW-DF2": 0.1, "RPBE": 0.65}, {"member": "CF₄", "note": "Its own record lists a doubt.", "r²SCAN+rVV10": 2.24, "rev-vdW-DF2": 2.29, "RPBE": 2.67}, {"member": "CHF₃", "note": "Its own record lists a doubt.", "r²SCAN+rVV10": 1.91, "rev-vdW-DF2": 1.96, "RPBE": 2.6}, {"member": "CH₃Cl", "note": "Its own record lists a doubt.", "r²SCAN+rVV10": 0.8, "rev-vdW-DF2": 0.9, "RPBE": 1.2}, {"member": "CH₃F", "note": "Its own record lists a doubt.", "r²SCAN+rVV10": 1.6, "rev-vdW-DF2": 1.61, "RPBE": 2.12}, {"member": "ClF₃", "note": "No saddle was found. Its own record lists a doubt.", "r²SCAN+rVV10": 0.0}, {"member": "Cl₂", "note": "No saddle was found. Its own record lists a doubt.", "r²SCAN+rVV10": 0.0}, {"member": "HBr", "note": "No saddle was found. Its own record lists a doubt.", "r²SCAN+rVV10": 0.0}, {"member": "HCl", "note": "No saddle was found. Its own record lists a doubt.", "r²SCAN+rVV10": 0.0}, {"member": "HF", "note": "Its own record lists a doubt.", "r²SCAN+rVV10": 0.82, "rev-vdW-DF2": 0.83, "RPBE": 1.06}, {"member": "NF₃", "note": "Its own record lists a doubt.", "r²SCAN+rVV10": 0.17, "rev-vdW-DF2": 0.12, "RPBE": 0.59}, {"member": "SF₆", "note": "Its own record lists a doubt.", "r²SCAN+rVV10": 0.76, "rev-vdW-DF2": 0.55, "RPBE": 1.04}, {"member": "XeF₂", "note": "No saddle was found. Its own record lists a doubt.", "r²SCAN+rVV10": 0.0}], "agreement": {"margin": 0.03, "rev-vdW-DF2 against r²SCAN+rVV10": {"on_each_member's_sign": {"agree": 8, "disagree": 0}, "on_each_pair's_order": {"agree": 26, "disagree": 0, "too_close_to_tell": 2}, "mean_difference": -0.0075, "mean_absolute_difference_as_percent_of_the_mean_size": 5.9, "mean_absolute_difference_in_changes_between_members_as_percent_of_their_mean_size": 11.0}, "RPBE against r²SCAN+rVV10": {"on_each_member's_sign": {"agree": 8, "disagree": 0}, "on_each_pair's_order": {"agree": 25, "disagree": 1, "too_close_to_tell": 2}, "mean_difference": 0.439, "mean_absolute_difference_as_percent_of_the_mean_size": 41.7, "mean_absolute_difference_in_changes_between_members_as_percent_of_their_mean_size": 18.3}}}, {"quantity": "the saddle's energy from the gas, in eV", "methods_and_checks": ["Plane-wave PAW DFT on slabs in the DFT code, with no zero-point terms. A learned potential proposed the structures, r²SCAN+rVV10 converged them, and any other method is a single point on those. This sort of step hasn't been checked against measurements. Where 17 saddles from the same search were set against experiments, mostly for small molecules on silicon and metals, r²SCAN+rVV10's energy from the gas was off by 0.38 eV on average (70% of their mean size), and too low in 16. In a related check of 14 measured bonds of H, O, Cl and I atoms to metals, r²SCAN+rVV10 overbound by a mean 12% (28% in the four with a halogen), where RPBE erred by 5%. The methods' agreement is therefore also counted without them."], "members": [{"member": "CCl₄", "note": "Its own record lists a doubt. Its path leads to CCl₃ (on 2 Pd) + Cl (on 3 Pd), in a form 1.57 eV above the lowest product found in r²SCAN+rVV10. The barrier to that one wasn't calculated.", "r²SCAN+rVV10": -0.91, "rev-vdW-DF2": -0.62, "RPBE": 0.65}, {"member": "CF₄", "note": "Its own record lists a doubt.", "r²SCAN+rVV10": 1.97, "rev-vdW-DF2": 2.15, "RPBE": 2.67}, {"member": "CHF₃", "note": "Its own record lists a doubt.", "r²SCAN+rVV10": 1.6, "rev-vdW-DF2": 1.78, "RPBE": 2.6}, {"member": "CH₃Cl", "note": "Its own record lists a doubt.", "r²SCAN+rVV10": 0.13, "rev-vdW-DF2": 0.39, "RPBE": 1.2}, {"member": "CH₃F", "note": "Its own record lists a doubt.", "r²SCAN+rVV10": 1.25, "rev-vdW-DF2": 1.4, "RPBE": 2.12}, {"member": "ClF₃", "note": "A path with no barrier was found."}, {"member": "Cl₂", "note": "A path with no barrier was found."}, {"member": "HBr", "note": "A path with no barrier was found."}, {"member": "HCl", "note": "A path with no barrier was found."}, {"member": "HF", "note": "Its own record lists a doubt.", "r²SCAN+rVV10": 0.55, "rev-vdW-DF2": 0.66, "RPBE": 1.06}, {"member": "NF₃", "note": "Its own record lists a doubt.", "r²SCAN+rVV10": -0.24, "rev-vdW-DF2": -0.11, "RPBE": 0.59}, {"member": "SF₆", "note": "Its own record lists a doubt.", "r²SCAN+rVV10": 0.43, "rev-vdW-DF2": 0.37, "RPBE": 1.04}, {"member": "XeF₂", "note": "A path with no barrier was found."}], "agreement": {"margin": 0.03, "rev-vdW-DF2 against r²SCAN+rVV10": {"on_each_member's_sign": {"agree": 8, "disagree": 0}, "on_each_pair's_order": {"agree": 27, "disagree": 0, "too_close_to_tell": 1}, "mean_difference": 0.155, "mean_absolute_difference_as_percent_of_the_mean_size": 19.2, "mean_absolute_difference_in_changes_between_members_as_percent_of_their_mean_size": 10.3}, "RPBE against r²SCAN+rVV10": {"on_each_member's_sign": {"agree": 6, "disagree": 2}, "on_each_pair's_order": {"agree": 24, "disagree": 3, "too_close_to_tell": 1}, "mean_difference": 0.894, "mean_absolute_difference_as_percent_of_the_mean_size": 101.0, "mean_absolute_difference_in_changes_between_members_as_percent_of_their_mean_size": 32.2}}}, {"quantity": "the adsorption energy, in eV", "methods_and_checks": ["Plane-wave PAW DFT on slabs in the DFT code, with no zero-point terms. A learned potential proposed the structures, r²SCAN+rVV10 converged them, and any other method is a single point on those. This sort of step hasn't been checked against measurements. Where 17 saddles from the same search were set against experiments, mostly for small molecules on silicon and metals, r²SCAN+rVV10's energy from the gas was off by 0.38 eV on average (70% of their mean size), and too low in 16. In a related check of 14 measured bonds of H, O, Cl and I atoms to metals, r²SCAN+rVV10 overbound by a mean 12% (28% in the four with a halogen), where RPBE erred by 5%. The methods' agreement is therefore also counted without them."], "members": [{"member": "CCl₄", "note": "Its own record lists a doubt. ", "r²SCAN+rVV10": -1.03, "rev-vdW-DF2": -0.73, "RPBE": 0.57}, {"member": "CF₄", "note": "Its own record lists a doubt.", "r²SCAN+rVV10": -0.27, "rev-vdW-DF2": -0.14, "RPBE": 0.22}, {"member": "CHF₃", "note": "Its own record lists a doubt.", "r²SCAN+rVV10": -0.32, "rev-vdW-DF2": -0.17, "RPBE": 0.22}, {"member": "CH₃Cl", "note": "Its own record lists a doubt.", "r²SCAN+rVV10": -0.67, "rev-vdW-DF2": -0.52, "RPBE": 0.15}, {"member": "CH₃F", "note": "Its own record lists a doubt.", "r²SCAN+rVV10": -0.35, "rev-vdW-DF2": -0.21, "RPBE": 0.22}, {"member": "HCl", "note": "Its own record lists a doubt.", "r²SCAN+rVV10": -0.51, "rev-vdW-DF2": -0.37, "RPBE": 0.16}, {"member": "HF", "note": "Its own record lists a doubt.", "r²SCAN+rVV10": -0.28, "rev-vdW-DF2": -0.17, "RPBE": 0.03}, {"member": "NF₃", "note": "Its own record lists a doubt.", "r²SCAN+rVV10": -0.42, "rev-vdW-DF2": -0.23, "RPBE": 0.36}, {"member": "SF₆", "note": "Its own record lists a doubt.", "r²SCAN+rVV10": -0.33, "rev-vdW-DF2": -0.19, "RPBE": 0.23}], "agreement": {"margin": 0.03, "rev-vdW-DF2 against r²SCAN+rVV10": {"on_each_member's_sign": {"agree": 9, "disagree": 0}, "on_each_pair's_order": {"agree": 28, "disagree": 0, "too_close_to_tell": 8}, "mean_difference": 0.161, "mean_absolute_difference_as_percent_of_the_mean_size": 34.7, "mean_absolute_difference_in_changes_between_members_as_percent_of_their_mean_size": 20.7}, "RPBE against r²SCAN+rVV10": {"on_each_member's_sign": {"agree": 0, "disagree": 8, "too_close_to_tell": 1}, "on_each_pair's_order": {"agree": 10, "disagree": 18, "too_close_to_tell": 8}, "mean_difference": 0.704, "mean_absolute_difference_as_percent_of_the_mean_size": 151.7, "mean_absolute_difference_in_changes_between_members_as_percent_of_their_mean_size": 144.0}}}, {"quantity": "the reaction energy, in eV", "methods_and_checks": ["Plane-wave PAW DFT on slabs in the DFT code, with no zero-point terms. A learned potential proposed the structures, r²SCAN+rVV10 converged them, and any other method is a single point on those. This sort of step hasn't been checked against measurements. Where 17 saddles from the same search were set against experiments, mostly for small molecules on silicon and metals, r²SCAN+rVV10's energy from the gas was off by 0.38 eV on average (70% of their mean size), and too low in 16. In a related check of 14 measured bonds of H, O, Cl and I atoms to metals, r²SCAN+rVV10 overbound by a mean 12% (28% in the four with a halogen), where RPBE erred by 5%. The methods' agreement is therefore also counted without them. A member's note names its product. In a plain one just one of the gas's bonds has parted, no halogen has taken the site of one of the surface's anions, and no two of those have bonded. A product that has reacted further can lie far lower, and so doesn't compare with plain ones."], "members": [{"member": "CCl₄", "note": "Its own record lists a doubt. Its path ends as CCl₃ (on 2 Pd) + Cl (on 3 Pd), where the CCl₃ is held only through its Cl, with no bond from its C to the surface. It's to the lowest product found, which is at another bond or site than the path. The path's own is -1.34 eV in r²SCAN+rVV10. The lowest product found with no other bond of the gas parted is another form of CCl₃ (on 2 Pd) + Cl (on 3 Pd).", "r²SCAN+rVV10": -2.91, "rev-vdW-DF2": -2.37, "RPBE": -0.69}, {"member": "CF₄", "note": "Its own record lists a doubt. Its path ends as CF₃ (on 1 Pd) + F (on 3 Pd).", "r²SCAN+rVV10": 0.02, "rev-vdW-DF2": 0.36, "RPBE": 1.21}, {"member": "CHF₃", "note": "Its own record lists a doubt. Its path ends as CHF₂ (on 1 Pd) + F (on 3 Pd). It's to the lowest product found, which is at another bond or site than the path. The path's own is +0.21 eV in r²SCAN+rVV10. The lowest product found with no other bond of the gas parted is another form of CHF₂ (on 1 Pd) + F (on 3 Pd).", "r²SCAN+rVV10": -0.03, "rev-vdW-DF2": 0.31, "RPBE": 1.12}, {"member": "CH₃Cl", "note": "Its own record lists a doubt. Its path ends as CH₃ (on 1 Pd) + Cl (on 3 Pd). It's to the lowest product found, which is at another bond or site than the path. The path's own is -1.58 eV in r²SCAN+rVV10. The lowest product found with no other bond of the gas parted is another form of CH₃ (on 1 Pd) + Cl (on 3 Pd).", "r²SCAN+rVV10": -1.65, "rev-vdW-DF2": -1.34, "RPBE": -0.39}, {"member": "CH₃F", "note": "Its own record lists a doubt. Its path ends as CH₃ (on 1 Pd) + F (on 3 Pd). It's to the lowest product found, which is at another bond or site than the path. The path's own is -0.32 eV in r²SCAN+rVV10. The lowest product found with no other bond of the gas parted is another form of CH₃ (on 1 Pd) + F (on 3 Pd).", "r²SCAN+rVV10": -0.48, "rev-vdW-DF2": -0.13, "RPBE": 0.58}, {"member": "ClF₃", "note": "Its own record lists a doubt. Its path ends as ClF₂ (on 3 Pd) + F (on 3 Pd). It's to the lowest product found, which is at another bond or site than the path. The path's own is -4.23 eV in r²SCAN+rVV10. The lowest product found with no other bond of the gas parted is ClF₂ (on 4 Pd) + F (on 3 Pd). Off the path, one of the potential's adsorbed complexes fell in DFT to Cl (on 3 Pd) + F (on 2 Pd) + 2 F (each on 3 Pd), for a lower reaction energy, of -7.00 eV in r²SCAN+rVV10, which includes any change in the surface's own bonds.", "r²SCAN+rVV10": -4.29, "rev-vdW-DF2": -3.44, "RPBE": -2.31}, {"member": "Cl₂", "note": "Its own record lists a doubt. Its path ends as 2 Cl (each on 3 Pd). It's to the lowest product found, which is at another bond or site than the path. The path's own is -4.08 eV in r²SCAN+rVV10. The lowest product found is another form of 2 Cl (each on 3 Pd).", "r²SCAN+rVV10": -4.18, "rev-vdW-DF2": -3.56, "RPBE": -2.48}, {"member": "HBr", "note": "Its own record lists a doubt. Its path ends as Br (on 3 Pd) + H (on 3 Pd). It's to the lowest product found, which is at another bond or site than the path. The path's own is -2.14 eV in r²SCAN+rVV10. The lowest product found is another form of Br (on 3 Pd) + H (on 3 Pd).", "r²SCAN+rVV10": -2.24, "rev-vdW-DF2": -1.94, "RPBE": -1.17}, {"member": "HCl", "note": "Its own record lists a doubt. Its path ends as Cl (on 3 Pd) + H (on 3 Pd). It's to the lowest product found, which is at another bond or site than the path. The path's own is -1.62 eV in r²SCAN+rVV10. The lowest product found is another form of Cl (on 3 Pd) + H (on 3 Pd).", "r²SCAN+rVV10": -1.78, "rev-vdW-DF2": -1.49, "RPBE": -0.74}, {"member": "HF", "note": "Its own record lists a doubt. Its path ends as F (on 3 Pd) + H (on 3 Pd).", "r²SCAN+rVV10": -0.34, "rev-vdW-DF2": 0.01, "RPBE": 0.54}, {"member": "NF₃", "note": "Its own record lists a doubt. Its path ends as F (on 3 Pd) + NF₂ (on 1 Pd). It's to the lowest product found, which is at another bond or site than the path. The path's own is -1.90 eV in r²SCAN+rVV10. The lowest product found with no other bond of the gas parted is F (on 3 Pd) + NF₂ (on 2 Pd).", "r²SCAN+rVV10": -2.07, "rev-vdW-DF2": -1.63, "RPBE": -0.65}, {"member": "SF₆", "note": "Its own record lists a doubt. Its path ends as F (on 1 Pd) + F (on 3 Pd) + SF₄ (on 1 Pd), where S65–F69 is stretched by over a fifth, where the SF₄ is held only through its F, with no bond from its S to the surface. It's to the lowest product found, which is at another bond or site than the path. The path's own is -0.86 eV in r²SCAN+rVV10. r²SCAN+rVV10 chose that product, and in rev-vdW-DF2 and RPBE the record's other one is lower. The lowest product found with no other bond of the gas parted is F (on 3 Pd) + SF₅ (on 1 Pd).", "r²SCAN+rVV10": -0.96, "rev-vdW-DF2": -0.65, "RPBE": 0.4}, {"member": "XeF₂", "note": "Its own record lists a doubt. Its path ends as F (on 3 Pd) + XeF (on 1 Pd).", "r²SCAN+rVV10": -1.84, "rev-vdW-DF2": -1.38, "RPBE": -0.63}], "agreement": {"margin": 0.03, "rev-vdW-DF2 against r²SCAN+rVV10": {"on_each_member's_sign": {"agree": 10, "disagree": 0, "too_close_to_tell": 3}, "on_each_pair's_order": {"agree": 76, "disagree": 2}, "mean_difference": 0.423, "mean_absolute_difference_as_percent_of_the_mean_size": 24.1, "mean_absolute_difference_in_changes_between_members_as_percent_of_their_mean_size": 10.1}, "RPBE against r²SCAN+rVV10": {"on_each_member's_sign": {"agree": 8, "disagree": 3, "too_close_to_tell": 2}, "on_each_pair's_order": {"agree": 71, "disagree": 6, "too_close_to_tell": 1}, "mean_difference": 1.35, "mean_absolute_difference_as_percent_of_the_mean_size": 77.0, "mean_absolute_difference_in_changes_between_members_as_percent_of_their_mean_size": 26.1}}}]}